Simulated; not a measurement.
{"material": "amorphous Hf₇₄Lu₁₈Ti₈ oxide", "family": "amorphous high-κ oxides", "design": {"base": "Hf", "second": "Ti", "second_percent": 8, "third": "Lu", "third_percent": 18, "fourth": null, "fourth_percent": 0, "nitrogen": 0}, "nominal_atomic_percent": {"Hf": 25.43, "Lu": 6.19, "O": 65.64, "Ti": 2.75}, "method": "One cell of this glass, which learned potentials quenched from the melt and DFT then relaxed. One cell's values scatter about the glass's. Springs kept the hot anions from pairing. So fast a quench leaves more disorder than a real glass has, and the composition may really crystallise or unmix. VASP then calculated the cells in r²SCAN+rVV10 at one k-point, without spin. A cell counts as relaxed if no force is over 0.15 eV/Å. A learned potential proposes how the ions follow a strain or a field, and directions in which it slides are pinned. That can leave one cell's modulus a fifth too high. The moduli are Voigt's averages, an upper bound. Neighbours are counted within 1.32 times the cation's usual distance to its three nearest anions, and their means are over the cations. The mean bond length averages each kind of bond's median. The formation energy is from the elements' crystals and molecules, whose runs had their own cutoff and k-meshes, with no correction. The electrons' responses are plain r²SCAN's. The spectrum is of independent electrons on a finer mesh, with the empty bands raised by HSE06's shift. Tauc's line is fitted where α is 30,000 to 200,000 per cm, and no gap is given where it ends well below the cells' lowest transitions. The index is at 633 nm, from ε∞ in a finite field, with that spectrum's dispersion.", "check_against_measurements": {"summary": "Against measurements on dense films and bulk glasses of oxides and oxynitrides, this method's mean error, and its root-mean-square error in a change, were: density 1% low and 5% (45 cases); Young's modulus 18% low and 21% (29 cases); index 1% high and 3% (34 cases); dielectric constant κ 3% low and 37% (76 cases); Tauc gap 13% low and 23% (31 cases, and 1 with no value). Over amorphous materials of all sorts, they were 1% high and 2% for 50 bond lengths, and 1% high and 13% for 53 coordination numbers. No formation energy or thermal conductivity was compared.", "properties": {"density": {"bar": "met", "least_change_taken_as_resolved": "12%"}, "Young's modulus": {"bar": "missed, with an error in a change of 21% (23% among films), against a bar of 11% and 64% for predicting no change", "least_change_taken_as_resolved": "26%"}, "refractive index": {"bar": "missed, with an error in a change of 4.1% among films, against a bar of 3.5% and 19% for predicting no change", "least_change_taken_as_resolved": "7%"}, "dielectric constant κ": {"bar": "missed, with an error in a change of 37% (45% among films), against a bar of 15% and 90% for predicting no change", "least_change_taken_as_resolved": "57%"}, "Tauc gap": {"bar": "missed, with an error in a change of 23%, against a bar of 9% and 39% for predicting no change", "least_change_taken_as_resolved": "26%"}, "mean bond length": {"bar": "missed, with an error in a change of 2.7% among films, against a bar of 2% and 22% for predicting no change", "least_change_taken_as_resolved": "4%"}, "mean coordination number": {"bar": "missed, with an error in a change of 13% (15% among films), against a bar of 10% and 69% for predicting no change", "least_change_taken_as_resolved": "17%"}}}, "atoms_in_the_cell": {"Hf": 26, "Lu": 6, "O": 65, "Ti": 2}, "density_g_per_cm3": 9.119, "youngs_modulus_gpa": 147.228, "mean_coordination": 6.353, "mean_bond_length_angstrom": 2.115, "formation_energy_ev_per_atom": -3.718, "static_dielectric_constant": 21.066, "refractive_index": 2.083, "tauc_gap_ev": 4.631, "bulk_modulus_gpa": 123.643, "shear_modulus_gpa": 56.559, "electronic_dielectric_constant": 4.214, "hse06_gap_between_levels_at_gamma_ev": 4.877, "failures": [], "structure_from_the_learned_potential": {"cubic_cell_side_angstrom": 10.764, "positions_angstrom": {"Hf": [[7.021, 8.955, 3.155], [10.662, 0.712, 6.943], [5.117, 8.998, 7.349], [0.768, 9.832, 4.19], [3.748, 1.128, 10.414], [5.874, 6.069, 5.54], [1.518, 4.099, 6.65], [4.547, 7.761, 0.075], [3.078, 0.687, 6.493], [4.901, 3.266, 8.037], [9.042, 0.978, 3.317], [8.54, 3.577, 6.234], [8.06, 8.605, 6.337], [6.486, 0.966, 5.762], [7.061, 9.878, 10.693], [1.998, 9.078, 9.169], [9.72, 9.119, 9.16], [2.524, 5.159, 9.605], [2.397, 5.152, 2.199], [7.791, 6.483, 1.085], [10.317, 8.291, 1.662], [1.986, 1.701, 2.466], [10.163, 4.43, 1.053], [10.317, 6.357, 7.422], [5.957, 1.154, 2.16], [2.611, 7.248, 5.03]], "Lu": [[9.846, 5.969, 4.064], [5.384, 4.49, 0.404], [6.972, 3.895, 3.233], [8.38, 3.038, 9.256], [10.699, 0.872, 0.137], [7.126, 5.968, 8.619]], "O": [[0.579, 10.696, 8.819], [6.333, 5.608, 2.066], [8.732, 7.554, 8.215], [3.035, 7.266, 9.431], [5.177, 4.523, 4.437], [3.212, 4.474, 7.776], [7.839, 2.164, 2.259], [6.371, 3.749, 9.402], [1.388, 10.273, 6.113], [6.294, 8.363, 1.25], [3.667, 5.823, 0.61], [3.201, 9.591, 7.689], [8.409, 4.982, 10.603], [3.304, 9.934, 10.396], [4.356, 2.407, 6.196], [8.592, 8.371, 0.03], [10.226, 6.477, 0.933], [0.367, 9.259, 0.061], [8.577, 7.622, 2.674], [7.584, 10.526, 1.87], [9.443, 9.86, 7.203], [8.161, 2.198, 4.839], [5.312, 10.028, 3.186], [8.706, 0.061, 9.906], [6.52, 7.458, 7.164], [9.939, 9.977, 2.779], [5.665, 1.852, 4.084], [6.827, 10.085, 7.14], [1.259, 6.349, 6.168], [6.841, 2.413, 7.159], [3.559, 8.362, 1.712], [7.735, 5.094, 5.067], [5.634, 8.954, 9.414], [7.753, 10.31, 4.623], [1.514, 2.094, 6.936], [5.781, 0.715, 0.069], [8.763, 4.825, 7.901], [9.524, 7.315, 5.751], [3.828, 3.46, 9.974], [9.497, 2.242, 7.525], [3.85, 0.81, 1.837], [2.618, 4.18, 5.041], [0.475, 7.872, 8.473], [10.384, 0.69, 4.879], [2.753, 1.406, 4.4], [8.773, 4.9, 2.481], [9.932, 2.789, 10.597], [5.537, 3.02, 1.762], [0.557, 4.861, 2.858], [10.697, 1.821, 2.276], [10.343, 4.471, 5.805], [6.088, 6.452, 10.369], [4.788, 10.528, 5.928], [3.109, 3.386, 2.608], [3.98, 1.325, 8.403], [1.907, 1.601, 0.37], [0.801, 5.025, 8.441], [6.803, 7.785, 4.757], [2.779, 9.121, 4.335], [1.376, 4.624, 0.404], [5.802, 4.99, 7.194], [3.243, 6.355, 3.488], [4.276, 7.376, 6.085], [1.686, 10.432, 2.518], [0.521, 7.841, 3.518]], "Ti": [[3.962, 3.091, 4.494], [3.533, 9.779, 2.72]]}}, "structure_relaxed_by_dft": {"cubic_cell_side_angstrom": 10.752, "positions_angstrom": {"Hf": [[6.985, 8.939, 3.136], [10.66, 0.702, 6.943], [5.107, 8.988, 7.342], [0.771, 9.87, 4.145], [3.743, 1.132, 10.391], [5.831, 6.081, 5.526], [1.485, 4.075, 6.651], [4.54, 7.758, 0.081], [3.083, 0.657, 6.47], [4.897, 3.253, 8.021], [9.023, 0.99, 3.312], [8.51, 3.583, 6.236], [8.04, 8.62, 6.301], [6.46, 0.978, 5.763], [7.053, 9.864, 10.682], [1.994, 9.055, 9.164], [9.711, 9.096, 9.135], [2.508, 5.138, 9.593], [2.405, 5.189, 2.208], [7.815, 6.45, 1.097], [10.288, 8.276, 1.638], [2.002, 1.763, 2.448], [10.165, 4.354, 1.095], [10.294, 6.348, 7.427], [5.95, 1.162, 2.135], [2.558, 7.312, 5.05]], "Lu": [[9.851, 5.973, 4.07], [5.382, 4.5, 0.405], [6.97, 3.888, 3.261], [8.375, 2.985, 9.263], [10.687, 0.801, 0.225], [7.109, 5.954, 8.599]], "O": [[0.581, 10.664, 8.804], [6.333, 5.632, 2.096], [8.711, 7.54, 8.236], [3.028, 7.245, 9.409], [5.157, 4.507, 4.451], [3.186, 4.428, 7.77], [7.853, 2.172, 2.225], [6.362, 3.756, 9.382], [1.384, 10.234, 6.081], [6.266, 8.373, 1.242], [3.659, 5.832, 0.609], [3.188, 9.585, 7.672], [8.419, 4.933, 10.619], [3.317, 9.911, 10.388], [4.423, 2.347, 6.178], [8.607, 8.364, 0.074], [10.229, 6.437, 0.98], [0.399, 9.198, 0.033], [8.569, 7.635, 2.684], [7.568, 10.519, 1.874], [9.434, 9.842, 7.19], [8.134, 2.205, 4.83], [5.292, 10.04, 3.151], [8.697, 0.055, 9.897], [6.516, 7.456, 7.132], [9.972, 10.052, 2.639], [5.672, 1.834, 4.06], [6.82, 10.093, 7.135], [1.245, 6.314, 6.156], [6.845, 2.427, 7.16], [3.544, 8.347, 1.713], [7.706, 5.114, 5.091], [5.638, 8.935, 9.399], [7.758, 10.278, 4.607], [1.53, 2.061, 6.923], [5.779, 0.716, 0.053], [8.762, 4.806, 7.904], [9.492, 7.309, 5.768], [3.821, 3.435, 9.972], [9.5, 2.237, 7.498], [3.854, 0.857, 1.815], [2.602, 4.089, 5.059], [0.478, 7.859, 8.437], [10.351, 0.682, 4.875], [2.759, 1.383, 4.367], [8.77, 4.893, 2.501], [9.954, 2.739, 10.593], [5.551, 3.037, 1.775], [0.584, 4.845, 2.883], [10.693, 1.923, 2.306], [10.318, 4.452, 5.797], [6.113, 6.454, 10.376], [4.79, 10.485, 5.901], [3.136, 3.429, 2.6], [3.992, 1.304, 8.38], [1.903, 1.594, 0.36], [0.794, 5.018, 8.441], [6.753, 7.784, 4.735], [2.775, 9.163, 4.287], [1.376, 4.612, 0.421], [5.748, 4.993, 7.184], [3.224, 6.349, 3.567], [4.239, 7.386, 6.091], [1.682, 10.479, 2.462], [0.509, 7.878, 3.54]], "Ti": [[3.971, 3.07, 4.492], [3.52, 9.805, 2.683]]}}, "run_times": ["melt and quench on the learned potential PET-MAD-S 1.6 (with VASP's single points, to correct its pressure), 6 runs (99 atoms): 7,979 to 9,565 s each on 4 vCPUs (AMD EPYC).", "r²SCAN+rVV10 relaxation in VASP, 6 runs (99 atoms): 4,911 to 10,521 s each on 16 vCPUs (AMD EPYC, Intel Xeon).", "r²SCAN response to a field in VASP, 3 runs (99 atoms): 1,977 to 2,901 s each on 16 vCPUs (AMD EPYC).", "r²SCAN+rVV10 force constants in VASP, 3 runs (99 atoms): 1,694 to 2,156 s each on 16 vCPUs (AMD EPYC).", "r²SCAN+rVV10 elastic constants in VASP, 5 runs (99 atoms): 2,246 to 3,545 s each on 16 vCPUs (AMD EPYC, Intel Xeon).", "HSE06 levels in VASP, 3 runs (99 atoms): 319 to 462 s each on 16 vCPUs (AMD EPYC).", "r²SCAN optical spectrum in VASP, 3 runs (99 atoms): 687 to 1,214 s each on 16 vCPUs (AMD EPYC)."]}